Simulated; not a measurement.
{"formula": "Y6IrCl10", "space_group": "P-1", "property": "band gap", "method": {"name": "HSE06, without phonons or spin–orbit coupling", "program": "dft", "known_error": "We have no test on such magnets, and in our tests on 44 magnetic insulators of 3d metals HSE06 missed the measured gap by 0.7 eV on average."}, "notes": ["The least direct gap is taken within one spin.", "In our tests on eight semiconductors of Ru or Ir, HSE06's gaps were 0.3 eV wider than measured on average, and r²SCAN's were the nearer in six.", "HSE06's band edges were sought on its k-mesh, at points where the ground state's bands lie at or near their edges, and where its own levels pointed to a narrower gap. So a place that symmetry doesn't fix is usually taken from those bands, and is only rough.", "HSE06 with spin–orbit coupling isn't set up here for magnets.", "Spin–orbit coupling, which is left out, may change this gap.", "Coordinates of k are in the reciprocal axes of the conventional cell.", "The remaining notes are on the crystal's structure and ground state.", "Without a U, r²SCAN+rVV10 can turn an insulating oxide or halide with moments into a metal.", "r²SCAN+rVV10 can give a metal moments that are too large, or that the real one lacks, and can choose the wrong order."], "structure": {"cell": {"a": 7.027, "b": 8.723, "c": 8.774, "alpha": 110.49, "beta": 97.06, "gamma": 107.26}, "sites": [["Y", "2i", 0.021, 0.6863, 0.8959], ["Y", "2i", 0.1384, 0.0526, 0.7455], ["Y", "2i", 0.3852, 0.1545, 0.1994], ["Ir", "1a", 0, 0, 0], ["Cl", "2i", 0.0959, 0.374, 0.8326], ["Cl", "2i", 0.1936, 0.733, 0.638], ["Cl", "2i", 0.2562, 0.0839, 0.4605], ["Cl", "2i", 0.3716, 0.4743, 0.2874], ["Cl", "2i", 0.4445, 0.8232, 0.0787]], "relaxed_in": "r²SCAN+rVV10", "starting_structure": "a guess, made by putting other elements into another crystal's structure, and relaxing or resizing it with learned potentials"}, "values": {"band_gap_eV": 0.41, "gap_type": "indirect", "valence_top_at": "zone-boundary point k = (0.5, 0, 0)", "conduction_bottom_at": "near k = (0.03, 0.09, 0.11)", "least_direct_gap_eV": 0.51, "least_direct_gap_at": "zone-boundary point k = (0.5, 0, 0)", "band_gap_with_spin_orbit_eV": null}, "ground_state": {"method": "r²SCAN+rVV10", "program": "dft", "energy_above_hull_meV_per_atom": 0, "band_gap_eV": 0.0, "band_gap_with_spin_orbit_eV": 0.0, "magnetic_order": "ferromagnetic"}, "notes_on_the_results": {"notes": ["Both edges belong to the minority spin.", "The remaining notes are on the crystal's structure and ground state.", "The ground state's Fermi level lies about 0.2 eV below a gap of about 0.8 eV, with 1 hole between them for every 17 atoms.", "Spin–orbit coupling takes the ground state's density of states at the Fermi level from 0.09 to 0.12 per eV per atom."]}, "run_times": {"this_property": ["HSE06 single point with band energies, 2 runs (17 atoms, 36 k-points, spin-polarised): 90 s (bands at 7 k-points) and 1.7 min (bands at 9 k-points) on 32 vCPUs (Intel Xeon).", "PBEsol+U single point (17 atoms, 8 k-points, spin-polarised): 22 s on 4 vCPUs (Intel Xeon).", "HSE06 single point (17 atoms, 36 k-points, spin-polarised): 69 s on 32 vCPUs (Intel Xeon).", "Together these used 2.3 vCPU-hours."]}}